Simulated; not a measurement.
{"formula": "NbMo7", "space_group": "P4/mmm", "property": "surface energy and work function", "of": {"face": "(1 0 0)", "terminations": ["4 Mo, with NbMo3 at 2.24 Å beneath it as cut", "NbMo3, with 4 Mo at 2.24 Å beneath it as cut"]}, "method": {"name": "r²SCAN on a slab", "program": "dft", "known_error": "In our r²SCAN tests, work functions were 0.2 eV too low on average and up to 0.7 (37 faces of 16 crystals), and five elements' mean surface energies within 21% of measurement; compounds' are untested."}, "notes": ["The surface stress is rough: in our test on one face of a metal, it went from 0.8 to 1.9 N/m with the mesh and the thickness.", "The cut breaks 42.3 Mo–Mo (2.73 to 3.17 Å) and 14.1 Nb–Mo (2.75 to 3.17 Å) bonds per nm², for the two new faces together.", "The slab's two sides differ, so its energy and stress are their means, and any pair of numbers is in the order of the terminations.", "The slab is bare and stoichiometric. A learned potential (PET-OMat) chose its cut and starting positions, from which r²SCAN relaxed it, with its middle held. A reconstruction may have been missed, and no other thickness was tried."], "structure": {"cell": {"a": 4.479, "c": 6.34}, "sites": [["Nb", "1a", 0, 0, 0], ["Mo", "1b", 0, 0, 0.5], ["Mo", "1c", 0.5, 0.5, 0], ["Mo", "1d", 0.5, 0.5, 0.5], ["Mo", "4i", 0, 0.5, 0.2526]], "relaxed_in": "r²SCAN", "starting_structure": "a calculated one from the Open Quantum Materials Database", "slab": {"atoms": 24, "thickness_A": 13.4, "surface_cell": {"a": 4.48, "b": 6.34, "gamma": 90.0}}}, "values": {"mean_surface_energy_J_per_m2": 2.98, "work_function_eV": [4.52, 4.52], "mean_tensile_surface_stress_averaged_over_directions_N_per_m": 3.0, "outer_atoms_move_out_from_slab_middle_A": [{"Mo": -0.09}, {"Nb": 0.01, "Mo": -0.12}]}, "ground_state": {"method": "r²SCAN", "program": "dft", "energy_above_hull_meV_per_atom": 0, "magnetic_order": "none"}, "run_times": {"this_property": ["The learned potential PET-OMat, first guess at the structure, which DFT may not use (8 atoms): 8 s on 4 vCPUs (AMD EPYC).", "The learned potential PET-OMat, screening and relaxations of candidate slabs, 3 runs (at most 112 atoms): from 32 s (1 face) to 2.3 min (13 faces) on 16 vCPUs (AMD EPYC), summing to 3.5 min.", "r²SCAN relaxation in a fixed cell, 6 runs (cell with vacuum): from 32 s (16 atoms, 81 k-points, 4 steps) to 3.0 min (48 atoms, 25 k-points, 6 steps) on 16 vCPUs (Intel Xeon), summing to 7.7 min.", "r²SCAN single point, 7 runs: from 42 s (16 atoms, 1,001 k-points) to 4.2 min (48 atoms, 49 k-points, cell with vacuum) on 16 vCPUs (Intel Xeon), summing to 11 min.", "r²SCAN single point, 4 runs: from 31 s (8 atoms, 1,859 k-points) to 66 s (8 atoms, 1,638 k-points) on 4 vCPUs (Intel Xeon), summing to 3.4 min.", "Together these used 6.2 vCPU-hours.", "These runs were for 6 cuts of its faces together."]}}